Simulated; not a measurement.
{"formula": "CaS2O3·6H2O", "space_group": "P-1", "property": "electric field gradients and quadrupole couplings", "method": {"name": "r²SCAN+rVV10", "program": "dft", "known_error": "In our tests on 74 crystals, 83 quadrupole couplings of various elements lay typically 10% from the measured ones, and within 25% four times in five, though small ones can be far off."}, "notes": ["The gradients are for atoms at rest. Vzz is the tensor's principal value of largest size. A coupling is the size of eQVzz/h, for the isotope's tabulated quadrupole moment Q (Stone, IAEA, INDC(NDS)-0833, 2021). A site's number counts its element's sites in the structure's order.", "Our tests had no ²H. Where water or a CH₃, NH₃ or NH₄ group turns, a measured coupling is an average, and can be far smaller.", "The remaining notes are on the crystal's structure and ground state.", "The gap in r²SCAN+rVV10 is typically 20 to 30% too narrow, by our tests."], "caution": "Some of these results are doubtful; see the notes after them.", "structure": {"cell": {"a": 5.708, "b": 7.355, "c": 11.074, "alpha": 72.07, "beta": 80.68, "gamma": 87.53}, "sites": [["Ca", "2i", 0.0895, 0.3903, 0.2635], ["H", "2i", -0.0102, 0.7783, 0.0988], ["H", "2i", 0.0329, 0.0395, 0.6163], ["H", "2i", 0.0722, 0.3355, 0.5464], ["H", "2i", 0.1317, 0.9689, 0.7459], ["H", "2i", 0.1707, 0.7297, 0.4744], ["H", "2i", 0.1922, 0.6594, 0.931], ["H", "2i", 0.2623, 0.7804, 0.1029], ["H", "2i", 0.3035, 0.3869, -0.0071], ["H", "2i", 0.3587, 0.6645, 0.8034], ["H", "2i", 0.3576, 0.189, 0.0893], ["H", "2i", 0.4462, 0.0633, 0.3535], ["H", "2i", 0.4619, 0.2226, 0.416], ["S", "2i", 0.3789, 0.1004, 0.8537], ["S", "2i", 0.4454, 0.3014, 0.6803], ["O", "2i", -0.0007, 0.7335, 0.5014], ["O", "2i", 0.0336, 0.9304, 0.6938], ["O", "2i", 0.137, 0.7068, 0.0886], ["O", "2i", 0.222, 0.5968, 0.8637], ["O", "2i", 0.2269, 0.4128, 0.6554], ["O", "2i", 0.3061, 0.3181, 0.0835], ["O", "2i", 0.3579, 0.576, 0.321], ["O", "2i", 0.4352, 0.2013, 0.3367], ["O", "2i", 0.4859, 0.7981, 0.4182]], "relaxed_in": "r²SCAN+rVV10", "starting_structure": "a measured one from the Crystallography Open Database"}, "values": {"sites": {"Ca": {"Vzz_1e21_V_per_m2": 1.4, "asymmetry": 0.65, "isotope": "43Ca", "quadrupole_coupling_size_MHz": 1.38, "highest_NQR_line_MHz": 0.283}, "H1": {"Vzz_1e21_V_per_m2": 3.54, "asymmetry": 0.11, "isotope": "2H", "quadrupole_coupling_size_MHz": 0.245, "highest_NQR_line_MHz": 0.19}, "H2": {"Vzz_1e21_V_per_m2": 3.5, "asymmetry": 0.14, "isotope": "2H", "quadrupole_coupling_size_MHz": 0.242, "highest_NQR_line_MHz": 0.19}, "H3": {"Vzz_1e21_V_per_m2": 3.54, "asymmetry": 0.1, "isotope": "2H", "quadrupole_coupling_size_MHz": 0.245, "highest_NQR_line_MHz": 0.19}, "H4": {"Vzz_1e21_V_per_m2": 3.88, "asymmetry": 0.13, "isotope": "2H", "quadrupole_coupling_size_MHz": 0.268, "highest_NQR_line_MHz": 0.21}, "H5": {"Vzz_1e21_V_per_m2": 3.6, "asymmetry": 0.1, "isotope": "2H", "quadrupole_coupling_size_MHz": 0.249, "highest_NQR_line_MHz": 0.193}, "H6": {"Vzz_1e21_V_per_m2": 3.5, "asymmetry": 0.1, "isotope": "2H", "quadrupole_coupling_size_MHz": 0.242, "highest_NQR_line_MHz": 0.188}, "H7": {"Vzz_1e21_V_per_m2": 3.77, "asymmetry": 0.11, "isotope": "2H", "quadrupole_coupling_size_MHz": 0.261, "highest_NQR_line_MHz": 0.202}, "H8": {"Vzz_1e21_V_per_m2": 3.59, "asymmetry": 0.13, "isotope": "2H", "quadrupole_coupling_size_MHz": 0.248, "highest_NQR_line_MHz": 0.194}, "H9": {"Vzz_1e21_V_per_m2": 3.41, "asymmetry": 0.12, "isotope": "2H", "quadrupole_coupling_size_MHz": 0.235, "highest_NQR_line_MHz": 0.184}, "H10": {"Vzz_1e21_V_per_m2": 4.1, "asymmetry": 0.11, "isotope": "2H", "quadrupole_coupling_size_MHz": 0.283, "highest_NQR_line_MHz": 0.22}, "H11": {"Vzz_1e21_V_per_m2": 3.69, "asymmetry": 0.12, "isotope": "2H", "quadrupole_coupling_size_MHz": 0.255, "highest_NQR_line_MHz": 0.198}, "H12": {"Vzz_1e21_V_per_m2": 3.72, "asymmetry": 0.11, "isotope": "2H", "quadrupole_coupling_size_MHz": 0.257, "highest_NQR_line_MHz": 0.2}, "S1": {"Vzz_1e21_V_per_m2": 25.4, "asymmetry": 0.11, "isotope": "33S", "quadrupole_coupling_size_MHz": 42.6, "highest_NQR_line_MHz": 21.4}, "S2": {"Vzz_1e21_V_per_m2": -1.36, "asymmetry": 0.35, "isotope": "33S", "quadrupole_coupling_size_MHz": 2.28, "highest_NQR_line_MHz": 1.16}, "O1": {"Vzz_1e21_V_per_m2": -12.4, "asymmetry": 0.94, "Vzz_axis": "at 90° to the line to its nearest atom, an H", "isotope": "17O", "quadrupole_coupling_size_MHz": 7.69, "highest_NQR_line_MHz": 2.05}, "O2": {"Vzz_1e21_V_per_m2": -14.4, "asymmetry": 0.79, "Vzz_axis": "at 89° to the line to its nearest atom, an H", "isotope": "17O", "quadrupole_coupling_size_MHz": 8.91, "highest_NQR_line_MHz": 2.44}, "O3": {"Vzz_1e21_V_per_m2": -13.7, "asymmetry": 0.83, "Vzz_axis": "at 90° to the line to its nearest atom, an H", "isotope": "17O", "quadrupole_coupling_size_MHz": 8.49, "highest_NQR_line_MHz": 2.31}, "O4": {"Vzz_1e21_V_per_m2": -12.8, "asymmetry": 0.86, "Vzz_axis": "at 90° to the line to its nearest atom, an H", "isotope": "17O", "quadrupole_coupling_size_MHz": 7.94, "highest_NQR_line_MHz": 2.15}, "O5": {"Vzz_1e21_V_per_m2": 13.4, "asymmetry": 0.05, "Vzz_axis": "towards a neighbouring S", "isotope": "17O", "quadrupole_coupling_size_MHz": 8.29, "highest_NQR_line_MHz": 2.49}, "O6": {"Vzz_1e21_V_per_m2": -14.6, "asymmetry": 0.82, "Vzz_axis": "at 89° to the line to its nearest atom, an H", "isotope": "17O", "quadrupole_coupling_size_MHz": 9.04, "highest_NQR_line_MHz": 2.46}, "O7": {"Vzz_1e21_V_per_m2": 13.2, "asymmetry": 0.06, "Vzz_axis": "towards a neighbouring S", "isotope": "17O", "quadrupole_coupling_size_MHz": 8.19, "highest_NQR_line_MHz": 2.45}, "O8": {"Vzz_1e21_V_per_m2": -13.9, "asymmetry": 0.78, "Vzz_axis": "at 90° to the line to its nearest atom, an H", "isotope": "17O", "quadrupole_coupling_size_MHz": 8.58, "highest_NQR_line_MHz": 2.35}, "O9": {"Vzz_1e21_V_per_m2": 13.4, "asymmetry": 0.07, "Vzz_axis": "towards a neighbouring S", "isotope": "17O", "quadrupole_coupling_size_MHz": 8.29, "highest_NQR_line_MHz": 2.48}}}, "ground_state": {"method": "r²SCAN+rVV10", "program": "dft", "energy_above_hull_meV_per_atom": 12, "magnetic_order": "none"}, "notes_on_the_results": {"notes": ["By Löwdin's projections, O2's p orbital along the axis of Vzz holds 1.95 electrons, and the two across it 1.56 each on average; O6's p orbital along the axis of Vzz holds 1.94 electrons, and the two across it 1.56 each on average; O8's p orbital along the axis of Vzz holds 1.91 electrons, and the two across it 1.56 each on average. These counts move charge from anions to cations, so they compare only between sites with like neighbours, and to about 0.03 electron. In our tests such counts followed large changes of a gradient, but not always those of about 10%.", "Where the asymmetry is near 1, Vzz's sign and axis say little.", "The remaining notes are on the crystal's structure and ground state.", "Its volume ends 5% smaller than in the measured structure from which it began. The calculation leaves out thermal and zero-point expansion."]}, "run_times": {"this_property": ["r²SCAN+rVV10 single point with electric field gradients (48 atoms, 96 k-points): 22 s on 16 vCPUs (AMD EPYC).", "r²SCAN+rVV10 single point (48 atoms, 96 k-points): 36 s on 16 vCPUs (AMD EPYC).", "Together these used 15 vCPU-minutes."]}}